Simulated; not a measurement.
{"formula": "Na3Zn2AuO6", "space_group": "C2/m", "property": "refractive index and optical absorption", "method": {"name": "r²SCAN by independent particles, moved to HSE06's gap, without excitons, local fields, phonons or spin–orbit coupling", "program": "dft", "known_error": "In our tests on 54 crystals with direct gaps over 1.2 eV, it missed the refractive index measured below the gap by 3% on average, while Abbe numbers were about a quarter too high, and absorption near the edge was often only half the measured."}, "notes": ["If p, d or f levels of Au form a band edge, spin–orbit coupling mixes them, which can brighten a weak or forbidden transition, though not one that parity forbids.", "If this gap lies between the filled and the empty d levels of Au, excitations within that shell can absorb light far below it.", "The onsets share the error of HSE06's gap. In our one test on a compound with trivalent Cu, Ag or Au, the mixed-valent AgO, HSE06's gap was a few tenths of an eV narrower than the measured one, though it often overstates other metals' gaps between d levels.", "Coordinates of k are in the reciprocal axes of the conventional cell.", "The remaining notes are on the crystal's structure and ground state.", "The gap of an oxide of Zn, Cd, In or tetravalent Sn in r²SCAN is often half the real one."], "caution": "Some of these results are doubtful; see the notes after them.", "values": {"refractive_index_at_long_wavelengths": 2.16, "electronic_permittivity": 4.67, "refractive_index_at_589_nm": 2.27, "refractive_index_at_589_nm_by_polarisation": {"perpendicular to the ab plane": 2.1, "along a": 2.35, "along b": 2.36}, "birefringence_at_long_wavelengths": 0.204, "birefringence_at_589_nm": 0.256, "abbe_number": 13, "onset_of_direct_absorption_at_1_per_μm_eV": 3.48, "onset_above_band_gap_eV": 0.24, "onset_of_direct_absorption_at_10_per_μm_eV": 3.6, "direct_absorption_at_589_nm_per_μm": 0, "efficiency_of_an_ideal_solar_cell_0.5_μm_thick_by_direct_absorption_percent": 1.4}, "structure": {"cell": {"a": 5.385, "b": 9.296, "c": 5.58, "beta": 108.96}, "sites": [["Na", "2a", 0, 0, 0], ["Na", "4g", 0, 0.3301, 0], ["Zn", "4h", 0, 0.1662, 0.5], ["Au", "2d", 0, 0.5, 0.5], ["O", "4i", 0.2516, 0, 0.705], ["O", "8j", 0.2271, 0.3411, 0.7071]], "relaxed_in": "r²SCAN", "starting_structure": "a guess, made by putting other elements into another crystal's structure, and relaxing or resizing it with learned potentials"}, "ground_state": {"method": "r²SCAN", "program": "dft", "energy_above_hull_meV_per_atom": 0, "magnetic_order": "none"}, "notes_on_the_results": {"notes": ["Every transition is moved up by 1.29 eV, which makes the least direct gap 3.34 eV, as in HSE06. The band gap in HSE06 is 3.24 eV, and without phonons nothing is absorbed between the two.", "The transition across r²SCAN's least direct gap, at the zone-boundary point k = (0.5, 0.5, −0.5), is forbidden or nearly so: its Kane energy 2|p|²/m is under 0.01 eV. The first transition at that point whose mean Kane energy is 1 eV or more lies 1.76 eV higher.", "The polarisations' onsets lie close together: their spread, from where one reaches 1 per μm to where all do, is 0.07 eV.", "Up to 10 eV, the mean ε₂, smoothed by 0.1 eV, has 5 peaks, of which the lowest in energy and the most prominent are 3.8 at 3.8 eV, 7.3 at 5.1 eV, 8.8 at 5.9 eV and 2.8 at 7.9 eV.", "Spin–orbit coupling, which is left out, widens the least direct gap by 0.05 eV, and may move the onsets by as much.", "In hindsight, the test on AgO probably shows no error of HSE06's."]}, "run_times": {"this_property": ["HSE06 single point with band energies (12 atoms, 84 k-points, bands at 6 k-points): 24 s on 16 vCPUs (Intel Xeon).", "r²SCAN single point with independent-particle optics (12 atoms, 135 k-points, 85 bands, k·p interpolation between the k-points): 52 s on 4 vCPUs (Intel Xeon).", "r²SCAN single point with independent-particle optics (12 atoms, 135 k-points, 1 k-point for the optics, 17 empty bands): 16 s on 4 vCPUs (Intel Xeon).", "Together these used 11 vCPU-minutes."]}}